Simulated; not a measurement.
{"formula": "SrPuO4", "space_group": "C2/m", "property": "phonon spectrum", "method": {"name": "harmonic phonons by finite displacements in r²SCAN", "program": "The DFT code for the forces and phonopy 4.13 for the interpolation, with our own scripts for the force constants and sums", "known_error": "In our tests of r²SCAN on magnetic insulators, mostly with a U, the highest optical frequency at Γ, without any longitudinal shift, was typically 1% from the measured one and at worst 35% (17 crystals), and the entropy, which lacks the spins' part, up to 22% too low (4)."}, "notes": ["The force constants are from frozen waves at 6 distinct wavevectors, on a superlattice that is at least 7 Å across.", "On a superlattice under 10 Å across the displacements may be off by 5% or more, since it has few of the long waves on which they rest.", "The sums over the modes are given whether or not the crystal survives to each temperature, and leave out anharmonicity, thermal expansion and the spins' part.", "An instability between the calculated wavevectors could be missed, as could a weak one to a uniform strain.", "The Debye temperature is that of a Debye spectrum with the same mean frequency, and can lie far from the usual one, which rests on the sound waves.", "The dispersion's lines are in the reciprocal axes of the conventional cell, and run from Γ up to the wave that doubles the primitive cell. A point with * is interpolated, which is least sure for the lowest branches, and can make a real mode imaginary. On a superlattice under 10 Å across, a low mode with * can be off by half or more, as one was in our test of HfVGe. Without the LO–TO splitting, its longitudinal modes may be too low at ζ = 0, and any interpolated point is less sure.", "Wavevectors q are in the reciprocal axes of the conventional cell.", "The vibrations are calculated without spin–orbit coupling, which can shift them with such heavy atoms.", "We haven't tested the vibrations of any compound of Np, Pu, Am or Cm against measurement.", "The remaining notes are on the crystal's structure and ground state.", "A partly filled 5f shell has several states in r²SCAN, and a calculation can end in one that is up to 0.1 eV per atom above the lowest, with another gap and another ranking of the magnetic orders. An order of the 5f electrons can distort a crystal far more here than it really does: in our tests it strained a cubic one by 3.5%.", "r²SCAN puts the filled 5f levels of plutonium too high and the empty ones too low, so the real gap may be much wider than r²SCAN's, as it was by 1.5 to 2 eV in our tests of three dioxides.", "r²SCAN can choose the wrong magnetic order, or give one to a crystal that really has none."], "caution": "Some of these results are doubtful; see the notes after them.", "values": {"has_imaginary_modes": false, "highest_frequency_cm-1": 738, "optical_frequencies_at_gamma_cm-1": [131, 134, 182, 311, 312, 335, 342, 348, 355, 379, 383, 478, 502, 566, 653], "frequencies_at_zone_boundary_cm-1": {"q = (1, 0, 1/2)": [58, 107, 122, 145, 154, 172, 175, 218, 268, 350, 354, 361, 426, 434, 487, 515, 584, 603], "q = (0, 0, 1/2)": [71, 72, 105, 107, 109, 185, 300, 312, 320, 335, 346, 367, 390, 392, 477, 501, 646, 738], "q = (1, 0, 0)": [89, 103, 116, 117, 144, 173, 194, 230, 253, 354, 362, 390, 408, 432, 443, 515, 585, 624], "q = (1/2, 1/2, 1/2)": [96, 110, 128, 145, 191, 195, 218, 238, 250, 357, 368, 393, 413, 414, 449, 520, 588, 610], "q = (1/2, 1/2, 0)": [113, 114, 137, 145, 172, 176, 226, 239, 261, 351, 358, 371, 409, 429, 474, 520, 581, 612]}, "dispersion_cm-1": {"(ζ, 0, 0)": {"ζ = 0": [0, 0, 0, 131, 134, 182, 311, 312, 335, 342, 348, 355, 379, 383, 478, 502, 566, 653], "ζ = 1/4*": [23, 29, 62, 135, 135, 179, 285, 302, 309, 339, 352, 371, 379, 401, 486, 502, 559, 652], "ζ = 1/2*": [45, 59, 107, 137, 142, 179, 228, 273, 278, 343, 370, 375, 380, 422, 492, 500, 556, 647], "ζ = 3/4*": [67, 89, 116, 138, 162, 164, 189, 246, 258, 349, 368, 386, 394, 430, 464, 511, 572, 634], "ζ = 1": [89, 103, 116, 117, 144, 173, 194, 230, 253, 354, 362, 390, 408, 432, 443, 515, 585, 624]}, "(0, ζ, 0)": {"ζ = 0": [0, 0, 0, 131, 134, 182, 311, 312, 335, 342, 348, 355, 379, 383, 478, 502, 566, 653], "ζ = 1/4*": [48, 72, 104, 137, 158, 172, 265, 283, 325, 334, 362, 367, 390, 403, 492, 515, 583, 609], "ζ = 1/2*": [103, 124, 142, 161, 163, 168, 215, 267, 290, 302, 352, 385, 417, 440, 482, 489, 589, 611], "ζ = 3/4*": [112, 116, 129, 164, 164, 176, 227, 241, 241, 326, 345, 388, 405, 441, 456, 498, 592, 623], "ζ = 1": [89, 103, 116, 117, 144, 173, 194, 230, 253, 354, 362, 390, 408, 432, 443, 515, 585, 624]}, "(0, 0, ζ)": {"ζ = 0": [0, 0, 0, 131, 134, 182, 311, 312, 335, 342, 348, 355, 379, 383, 478, 502, 566, 653], "ζ = 1/8*": [22, 22, 43, 129, 131, 184, 309, 312, 333, 342, 344, 359, 381, 384, 478, 501, 576, 668], "ζ = 1/4*": [43, 44, 78, 122, 124, 186, 304, 312, 327, 339, 344, 363, 386, 387, 477, 501, 603, 701], "ζ = 3/8*": [62, 63, 102, 112, 114, 186, 301, 312, 322, 336, 345, 366, 389, 390, 477, 501, 633, 728], "ζ = 1/2": [71, 72, 105, 107, 109, 185, 300, 312, 320, 335, 346, 367, 390, 392, 477, 501, 646, 738]}}, "density_of_states": {"bin_width_cm-1": 40, "percent_of_modes": [0, 4, 9, 11, 9, 4, 8, 5, 8, 10, 8, 4, 8, 0, 6, 4, 1, 1, 0]}, "mean_frequency_cm-1": 314, "mean_frequency_by_element_cm-1": {"Sr": 154, "Pu": 152, "O": 394}, "debye_temperature_of_the_mean_frequency_K": 602, "widest_gap_cm-1": 35, "branch_groups": [{"branches": 16, "range_cm-1": [0, 520], "kinetic_energy_percent": {"O": 63, "Sr": 19, "Pu": 18}}, {"branches": 2, "range_cm-1": [555, 738], "kinetic_energy_percent": {"O": 94}}], "zero_point_energy_meV_per_atom": 58.4, "vibrational_free_energy_meV_per_atom": {"50 K": 58, "100 K": 56, "200 K": 46, "298 K": 28, "600 K": -66, "1000 K": -247}, "vibrational_entropy_J_per_K_mol_atoms": {"50 K": 1.5, "100 K": 5.5, "200 K": 14.3, "298 K": 21.6, "600 K": 37.1, "1000 K": 49.4}, "isochoric_heat_capacity_J_per_K_mol_atoms": {"50 K": 3.4, "100 K": 8.8, "200 K": 16.5, "298 K": 20.1, "600 K": 23.5, "1000 K": 24.4}, "isochoric_specific_heat_at_298_K_J_per_g_K": 0.305, "mean_on_site_force_constant_N_per_m": {"Sr": 137, "Pu": 525, "O": 163}, "rms_displacement_along_one_axis_at_298_K_Å": {"Sr": 0.075, "Pu": 0.058, "O": 0.084}, "rms_displacement_along_one_axis_at_0_K_Å": {"Sr": 0.038, "Pu": 0.025, "O": 0.057}, "rms_displacement_by_axis_at_298_K_Å": {"Sr": {"a": 0.075, "b": 0.077, "c": 0.071}, "Pu": {"a": 0.06, "b": 0.061, "c": 0.054}, "O": {"a": 0.082, "b": 0.091, "c": 0.079}}}, "structure": {"cell": {"a": 7.053, "b": 3.824, "c": 6.489, "beta": 111.03}, "sites": [["Sr", "2a", 0, 0, 0], ["Pu", "2d", 0, 0.5, 0.5], ["O", "4i", 0.1384, 0, 0.4263], ["O", "4i", 0.3852, 0, 0.1794]], "relaxed_in": "r²SCAN", "starting_structure": "a calculated one from the Materials Project"}, "ground_state": {"method": "r²SCAN", "program": "dft", "energy_above_hull_meV_per_atom": 68, "magnetic_order": "ferromagnetic", "kind_of_order_is_decided_in_this_method": false}, "notes_on_the_results": {"notes": ["No Born charges could be had, so the LO–TO splitting is left out near Γ, and the top of each band of modes may be too low. So may the highest frequency, and any gap between the bands may be too wide or not be real.", "The zone's boundary is listed only where a wave doubles the cell. The softest mode there has 60% of its kinetic energy on O and 40% on Sr, and moves the atoms mostly along b. O moves furthest.", "The forces are those of its calculated ferromagnetic order at 0 K.", "The remaining notes are on the crystal's structure and ground state.", "The crystal's relaxation began in space group R-3m with 6 atoms in the primitive cell, and didn't keep that symmetry.", "The crystal lies 68 meV per atom above another structure of this formula, one built by analogy with a form of BaNpO₄, in space group Pbcm.", "The ground state's moments on plutonium are the spins alone, without the orbital moments that spin–orbit coupling brings. The real moments on plutonium, and their order, may be quite different, or they may vanish.", "The magnetic order is undecided, since the lowest states are too close to rank with confidence."]}, "run_times": {"this_property": ["r²SCAN single point, 58 runs (spin-polarised): from 55 s (6 atoms, 720 k-points) to 2.5 min (12 atoms, 360 k-points) on 16 vCPUs (AMD EPYC), summing to 96 min.", "PBEsol+U single point, 4 runs (6 atoms, spin-polarised): from 6 s (64 k-points, light settings) to 10 s (108 k-points) on 4 vCPUs (AMD EPYC), summing to 31 s.", "PBEsol+U search for the lowest filling of the orbitals, 2 runs (6 atoms, 30 k-points, spin-polarised, light settings): 4 to 14 s each on 4 vCPUs (AMD EPYC).", "PBEsol+U relaxation, 3 runs (6 atoms, spin-polarised): from 53 s (500 k-points, 7 steps) to 2.6 min (1,183 k-points, 9 steps) on 16 vCPUs (AMD EPYC), summing to 4.5 min.", "PBEsol+U single point with band energies, 3 runs (6 atoms, 1,183 k-points, spin-polarised): from 13 s (bands at 15 k-points) to 32 s (bands at 727 k-points) on 16 vCPUs (AMD EPYC), summing to 71 s.", "phonopy, phonon spectrum and thermal properties from given force constants (6 atoms): 2 s on 4 vCPUs (AMD EPYC).", "phonopy, phonon density of states from given force constants (6 atoms): 2 s on 4 vCPUs (AMD EPYC).", "phonopy, phonon dispersion from given force constants (6 atoms): 2 s on 4 vCPUs (AMD EPYC).", "Together these used 27 vCPU-hours."]}}